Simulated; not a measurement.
{"material": "amorphous As₁₃Te₈₇", "family": "selector and phase-change alloys", "design": {"base": "Te", "second": "As", "second_percent": 13, "third": null, "third_percent": 0, "fourth": null, "fourth_percent": 0}, "nominal_atomic_percent": {"As": 13.0, "Te": 87.0}, "method": "One cell of this glass, which learned potentials quenched from the melt and DFT then relaxed. One cell's values scatter about the glass's. The melts were cooled under a load, which was chosen to bring six trial glasses near their measured densities. So fast a quench leaves more disorder than a real glass has, and the composition may really crystallise or unmix. VASP then calculated the cells in r²SCAN+rVV10 at one k-point, without spin. A cell counts as relaxed if no force is over 0.15 eV/Å. A learned potential proposes how the ions follow a strain or a field, and directions in which it slides are pinned. That can leave one cell's modulus a fifth too high. The moduli are Voigt's averages, an upper bound. Neighbours are counted within 0.4 Å of the sum of their covalent radii but not across four-membered rings, and their means are over the atoms. The mean bond length averages each kind of bond's median. The formation energy is from the elements' crystals and molecules, whose runs had their own cutoff and k-meshes, with no correction. The electrons' responses are plain r²SCAN's. The spectrum is of independent electrons on a finer mesh, with the empty bands raised by HSE06's shift. Tauc's line is fitted where α is 100,000 to 400,000 per cm. The index is at 1550 nm, from that spectrum alone. The index leaves out the defects' absorption, below the Tauc gap or under 0.25 eV in r²SCAN. A nearly gapless cell's index can be a fifth from the others'.", "check_against_measurements": {"summary": "Against measurements on chalcogenide films and glasses, this method's mean error, and its root-mean-square error in a change, were: density 3% low and 4% (32 cases, and 1 with no value); Young's modulus 14% low and 20% (32 cases); index 7% high and 11% (18 cases); dielectric constant κ 4% high and 24% (8 cases, and 2 with no value); Tauc gap 22% low and 29% (27 cases). Over amorphous materials of all sorts, they were 1% high and 2% for 50 bond lengths, and 1% high and 13% for 53 coordination numbers. Between like materials the Tauc gap did no better than predicting no change. There were too few cases to judge dielectric constant κ. No formation energy or thermal conductivity was compared.", "properties": {"density": {"bar": "met", "least_change_taken_as_resolved": "10%"}, "Young's modulus": {"bar": "missed, with an error in a change of 20%, against a bar of 13% and 44% for predicting no change", "least_change_taken_as_resolved": "22%"}, "refractive index": {"bar": "missed, with an error in a change of 11%, against a bar of 3.5% and 22% for predicting no change", "least_change_taken_as_resolved": "13%"}, "mean bond length": {"bar": "missed, with an error in a change of 2.7% among films, against a bar of 2% and 22% for predicting no change", "least_change_taken_as_resolved": "4%"}, "mean coordination number": {"bar": "missed, with an error in a change of 13% (15% among films), against a bar of 10% and 69% for predicting no change", "least_change_taken_as_resolved": "17%"}}, "failed": {"Tauc gap, between like materials": "an error in a change of 29%, against a bar of 9% and 24% for predicting no change"}}, "atoms_in_the_cell": {"As": 14, "Te": 89}, "density_g_per_cm3": 5.623, "mean_coordination": 2.544, "mean_bond_length_angstrom": 2.827, "formation_energy_ev_per_atom": 0.129, "failures": ["It gave no elastic constants. The learned potential, which proposes the ions' moves, kept sliding into other minima."], "structure_from_the_learned_potential": {"cubic_cell_side_angstrom": 15.242, "positions_angstrom": {"As": [[6.905, 14.81, 14.074], [1.258, 4.706, 3.722], [1.977, 3.828, 1.558], [7.88, 0.377, 7.859], [14.342, 4.403, 12.128], [0.564, 11.769, 3.989], [11.0, 6.981, 10.981], [12.592, 8.871, 13.887], [9.02, 3.934, 13.14], [3.489, 10.613, 1.229], [9.306, 0.491, 11.437], [8.575, 7.49, 11.213], [10.307, 0.598, 8.268], [0.189, 13.06, 6.103]], "Te": [[12.467, 13.614, 2.717], [13.787, 1.207, 6.501], [13.197, 4.97, 14.384], [13.233, 11.178, 3.908], [1.526, 0.892, 12.087], [1.651, 6.027, 0.168], [8.273, 8.055, 8.668], [14.303, 1.555, 0.186], [5.206, 6.306, 12.178], [10.425, 4.236, 9.007], [12.69, 8.408, 7.754], [10.178, 8.782, 4.746], [5.908, 14.1, 11.712], [9.85, 6.04, 6.887], [6.993, 9.204, 2.553], [4.207, 3.807, 4.854], [2.915, 5.288, 7.545], [6.971, 9.369, 5.439], [0.878, 10.125, 1.203], [9.435, 9.747, 14.542], [11.604, 0.95, 0.423], [3.911, 11.724, 3.61], [14.246, 1.542, 3.274], [3.259, 12.685, 14.842], [8.767, 14.974, 1.955], [4.341, 2.889, 10.477], [13.467, 13.772, 9.385], [4.989, 0.981, 2.314], [7.807, 4.91, 10.957], [1.586, 9.126, 5.485], [15.21, 8.45, 13.438], [0.315, 11.864, 12.253], [10.76, 6.148, 13.508], [14.273, 10.191, 9.257], [6.294, 12.25, 15.148], [13.556, 1.377, 9.371], [4.515, 7.787, 2.572], [5.245, 7.113, 5.338], [7.452, 2.986, 7.682], [5.802, 6.588, 8.325], [4.838, 9.646, 8.803], [0.747, 7.011, 6.997], [12.933, 7.887, 4.435], [9.486, 14.162, 13.527], [9.76, 7.756, 1.806], [1.208, 11.254, 7.777], [7.68, 12.127, 8.358], [12.587, 7.515, 1.646], [2.526, 14.242, 6.003], [13.964, 4.336, 2.924], [4.671, 3.264, 13.928], [1.31, 7.701, 2.755], [1.876, 0.669, 8.146], [10.67, 13.386, 9.181], [8.939, 10.786, 11.833], [12.475, 11.279, 14.868], [7.874, 3.103, 4.685], [1.45, 13.808, 10.429], [11.815, 9.502, 11.392], [1.52, 4.003, 13.221], [3.972, 0.732, 14.928], [2.226, 4.802, 10.309], [0.703, 14.062, 2.642], [6.047, 13.383, 2.645], [13.514, 4.428, 6.046], [6.16, 11.358, 12.257], [12.843, 12.623, 12.333], [10.863, 10.471, 7.014], [13.227, 4.583, 8.856], [14.06, 1.118, 12.543], [4.515, 1.916, 7.906], [10.762, 3.995, 5.097], [8.006, 2.751, 1.636], [4.974, 12.542, 8.408], [2.688, 9.013, 10.344], [7.15, 1.842, 12.311], [10.609, 3.542, 1.086], [6.585, 6.112, 14.577], [8.033, 0.095, 5.179], [9.904, 12.447, 2.686], [11.209, 0.404, 5.772], [3.38, 8.401, 12.973], [14.747, 6.914, 11.188], [8.631, 12.383, 5.608], [0.419, 13.044, 15.211], [6.762, 8.884, 14.719], [4.576, 3.981, 2.067], [10.941, 2.519, 11.949], [1.748, 2.248, 4.5]]}}, "structure_relaxed_by_dft": {"cubic_cell_side_angstrom": 15.416, "positions_angstrom": {"As": [[6.54, 15.019, 14.165], [1.669, 4.776, 3.809], [1.979, 3.798, 1.543], [7.962, 0.58, 7.655], [14.271, 4.684, 12.362], [0.454, 11.64, 3.971], [11.104, 7.015, 11.334], [12.885, 9.124, 13.806], [9.291, 4.165, 13.56], [3.331, 10.437, 1.023], [9.394, 0.672, 12.173], [8.66, 7.506, 11.529], [10.432, 0.903, 8.195], [0.041, 12.973, 6.075]], "Te": [[12.872, 13.814, 2.837], [13.976, 1.096, 6.739], [13.577, 5.561, 14.686], [13.306, 11.045, 3.564], [1.412, 0.921, 12.009], [1.467, 5.946, 0.113], [8.457, 8.279, 9.017], [14.624, 1.832, 0.206], [5.047, 6.164, 12.608], [10.49, 4.402, 9.394], [13.036, 8.67, 7.747], [10.192, 8.902, 5.137], [5.945, 14.238, 11.731], [9.925, 6.044, 7.144], [7.22, 9.488, 2.517], [4.392, 4.594, 4.498], [3.318, 5.119, 7.596], [7.306, 9.727, 5.576], [0.719, 10.084, 1.104], [9.739, 10.333, 14.733], [12.103, 0.919, 0.973], [3.867, 11.596, 3.429], [15.003, 1.454, 3.881], [3.137, 12.551, 14.899], [9.102, 14.957, 1.443], [4.279, 2.717, 10.68], [13.478, 14.007, 9.312], [4.883, 0.92, 2.078], [7.983, 4.923, 11.225], [1.647, 8.899, 5.323], [0.123, 8.608, 13.369], [0.175, 12.07, 12.23], [10.903, 6.345, 13.941], [14.738, 10.236, 9.273], [6.159, 12.284, 15.219], [13.496, 1.563, 9.558], [5.549, 7.326, 2.802], [5.929, 7.266, 5.663], [7.261, 3.099, 7.763], [6.031, 6.849, 8.672], [4.807, 9.8, 8.883], [1.126, 6.711, 6.864], [13.043, 8.067, 4.558], [9.433, 14.182, 14.086], [9.431, 7.338, 2.379], [1.347, 11.193, 7.594], [7.605, 12.572, 8.43], [12.182, 7.387, 1.992], [2.201, 14.476, 5.872], [14.259, 3.965, 3.089], [4.363, 3.398, 13.959], [0.999, 7.583, 2.584], [1.655, 0.649, 8.085], [10.612, 13.913, 9.34], [9.149, 10.904, 12.068], [12.45, 11.486, 14.821], [7.82, 3.227, 4.594], [1.314, 13.949, 10.31], [11.968, 9.63, 11.377], [1.328, 3.935, 13.202], [3.916, 0.596, 14.86], [2.416, 4.86, 10.478], [0.617, 13.856, 2.541], [5.759, 13.453, 2.532], [13.529, 4.696, 6.07], [6.267, 11.515, 12.291], [12.937, 12.965, 11.911], [11.116, 10.684, 7.16], [13.354, 4.514, 8.891], [14.255, 0.704, 13.099], [4.57, 1.934, 7.987], [10.811, 4.05, 5.33], [8.137, 2.901, 1.722], [4.871, 12.703, 8.383], [2.755, 9.131, 10.563], [7.235, 1.983, 12.889], [10.685, 3.601, 1.019], [7.023, 6.354, 14.695], [7.901, 0.267, 5.024], [10.145, 12.757, 2.73], [11.408, 0.35, 5.834], [3.677, 8.631, 13.143], [14.95, 6.992, 11.186], [8.58, 12.764, 5.799], [0.252, 12.877, 15.232], [6.858, 9.15, 14.954], [4.644, 3.956, 1.631], [11.166, 2.593, 12.515], [2.176, 2.396, 4.759]]}}, "run_times": ["melt and quench on a learned NEP in LAMMPS, and an anneal on PET-MAD-S 1.6, 6 runs (97 to 104 atoms): 814 to 1,129 s each on 4 vCPUs (Intel Xeon).", "r²SCAN+rVV10 relaxation in VASP, 6 runs (97 to 104 atoms): 918 to 2,184 s each on 16 vCPUs (AMD EPYC, Intel Xeon).", "a step, with no result, 4 runs: 113 to 8,265 s each on 16 vCPUs (AMD EPYC).", "r²SCAN+rVV10 elastic constants in VASP, 5 runs (97 to 104 atoms): 1,241 to 2,933 s each on 16 vCPUs (AMD EPYC, Intel Xeon).", "HSE06 levels in VASP, 4 runs (97 to 104 atoms): 221 to 291 s each on 16 vCPUs (AMD EPYC).", "r²SCAN optical spectrum in VASP, 4 runs (97 to 104 atoms): 523 to 849 s each on 16 vCPUs (AMD EPYC).", "r²SCAN+rVV10 elastic constants in VASP, with no result: 478 s on 16 vCPUs (AMD EPYC)."]}